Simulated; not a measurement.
{"formula": "Sr2CaRh4Sb3", "space_group": "P-4m2", "property": "Mössbauer parameters", "of": {"nucleus": "121Sb"}, "method": {"name": "r²SCAN", "program": "dft", "known_error": "In our tests its isomer shifts missed 16 measured ones by 0.5 mm/s on average, and its quadrupole couplings missed 83 measured ones of various elements, three of them Sb's, by 10% in the median."}, "notes": ["The parameters are for atoms at rest. Velocities are for the γ ray of 37.13 keV. The coupling is eQVzz, for the ground level's tabulated quadrupole moment Q of −543 mb (Stone, IAEA, INDC(NDS)-0833, 2021). A site's number counts its element's sites in the structure's order.", "The isomer shift is against InSb, from the density at the nucleus by a straight line that is fitted to the measured shifts of 16 sites. In our tests that line put InSb itself at +0.47 mm/s, and not at zero. How well it ranks similar crystals hasn't been tested.", "Spin–orbit coupling is left out, which can move the gradients at and beside Sb. In our tests it moved some heavy elements' by next to nothing, and Bi's in Bi₂Se₃ by over half."], "structure": {"cell": {"a": 4.452, "c": 11.28}, "sites": [["Sr", "2g", 0, 0.5, 0.2584], ["Ca", "1a", 0, 0, 0], ["Rh", "1c", 0.5, 0.5, 0.5], ["Rh", "1d", 0, 0, 0.5], ["Rh", "2g", 0, 0.5, 0.8552], ["Sb", "1b", 0.5, 0.5, 0], ["Sb", "2g", 0, 0.5, 0.6268]], "relaxed_in": "r²SCAN", "starting_structure": "a calculated one from the Alexandria database"}, "values": {"sites": {"Sb1": {"isomer_shift_mm_per_s": 1.97, "quadrupole_coupling_mm_per_s": -2.93, "Vzz_1e21_V_per_m2": 6.68, "asymmetry": 0, "Vzz_axis": "along c"}, "Sb2": {"isomer_shift_mm_per_s": 1.91, "quadrupole_coupling_mm_per_s": 3.22, "Vzz_1e21_V_per_m2": -7.34, "asymmetry": 0.49, "Vzz_axis": "along c (towards a neighbouring Rh)"}}, "mean_isomer_shift_mm_per_s": 1.93}, "ground_state": {"method": "r²SCAN", "program": "dft", "energy_above_hull_meV_per_atom": 23, "magnetic_order": "none"}, "notes_on_the_results": {"notes": ["By Löwdin's projections, Sb1's valence shell holds 1.46 s and 3.62 p electrons, of which the p orbital along the axis of Vzz holds 1.18 electrons, and the two across it 1.22 each on average; Sb2's valence shell holds 1.45 s and 3.40 p electrons, of which the p orbital along the axis of Vzz holds 1.14 electrons, and the two across it 1.13 each on average. These counts move charge from anions to cations, so they compare only between sites with like neighbours, and to about 0.03 electron. In our tests an imbalance of under 0.2 electron followed the gradient poorly. In a few test crystals an s electron was worth about −19 mm/s of shift, and a p electron +1."]}, "run_times": {"this_property": ["r²SCAN single point with electric field gradients (10 atoms, 1,690 k-points): 31 s on 16 vCPUs (AMD EPYC).", "r²SCAN single point with electric field gradients (10 atoms, 784 k-points): 59 s on 4 vCPUs (AMD EPYC).", "r²SCAN single point (10 atoms, 384 k-points): 50 s on 4 vCPUs (AMD EPYC).", "Together these used 16 vCPU-minutes."]}}